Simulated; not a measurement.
{"formula": "La6PdSe5", "space_group": "C2/m", "property": "band gap", "method": {"name": "HSE06, without phonons or spin–orbit coupling", "program": "dft", "known_error": "In our tests HSE06 closed several narrow gaps, of up to 0.3 eV, and an optical one of 0.75 eV. A zero can also be false where the real crystal has a lower symmetry."}, "notes": ["The calculation keeps the crystal's symmetry, so it could miss a gap that needs orbitals or charges to order, or atoms to pair."], "structure": {"cell": {"a": 7.467, "b": 12.89, "c": 7.452, "beta": 109.54}, "sites": [["La", "4i", 0.2473, 0, 0.7499], ["La", "8j", 0.2464, 0.1651, 0.2464], ["Pd", "2a", 0, 0, 0], ["Se", "2d", 0, 0.5, 0.5], ["Se", "4g", 0, 0.3341, 0], ["Se", "4h", 0, 0.1703, 0.5]], "relaxed_in": "r²SCAN+rVV10", "starting_structure": "a calculated one from the Alexandria database"}, "values": {"band_gap_eV": 0.0}, "ground_state": {"method": "r²SCAN+rVV10", "program": "dft", "energy_above_hull_meV_per_atom": 20, "band_gap_eV": 0.0, "magnetic_order": "none"}, "run_times": {"this_property": ["HSE06 single point with band energies (12 atoms, 60 k-points, bands at 13 k-points): 32 s on 32 vCPUs (AMD EPYC).", "HSE06 single point (12 atoms, 60 k-points): 25 s on 32 vCPUs (AMD EPYC).", "Together these used 30 vCPU-minutes."]}}